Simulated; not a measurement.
{"material": "amorphous Nb₂Si₂O₉ on Ge", "family": "amorphous insulators on silicon, germanium and other cubic channels", "design": {"channel": "Ge", "host": "Nb", "guest": "Si", "share": 0.5, "nitrogen": 0}, "what": "one periodic stack of amorphous Nb₂Si₂O₉ and Ge(001), with two interfaces", "formula": "Nb20Ge88O106Si20", "method": "A stack is periodic, with two abrupt interfaces on Ge(001), and has no native oxide, interlayer, hydrogen or fixed charge. The insulator has just enough extra anions to take the electrons of the faces' cut bonds. The insulator was melted and quenched between the faces by the learned potential PET-MAD, with every mass set to 25 u, under restraints that keep the channel whole, its back bonds free of anions, the anions apart and the film unpolarised. Then r²SCAN relaxed it for up to about eight steps at one k-point, with the channel's inner planes held, and lined up the two sides by the potentials at their atoms. The insulator's edges are medians over 6 cells of the glass alone, which PET-MAD quenched and r²SCAN relaxed. They are from PBE0 with 1/ε∞ of exact exchange, in one snapshot of PET-MAD's zero-point and 300 K vibrations. The channel's edges are HSE06's at r²SCAN's lattice, with the valence edge raised as spin–orbit coupling raises r²SCAN's. The code is our DFT code, but for the channel's lattice and spin–orbit shift and the glass's ε∞, which are VASP's.", "check_against_measurements": {"summary": "This method failed its check, against internal photoemission from one group on 12 channels and photoemission from seven groups on silicon. Between channels, a change in the insulator's conduction edge over the channel's valence edge was 0.68 eV off (root mean square), where 0.5 was allowed and predicting no change gives 0.70. A change of insulator was 0.69 eV off for electrons, against 0.64, and 0.87 for holes, against 0.92. Without silica, both were about twice as far off as predicting no change. Against internal photoemission, the conduction edges of insulators other than silica lay 0.5 eV too low on silicon, on average, and 0.5 eV too high on germanium. Barriers for holes were 0.7 eV too high on average, and Al₂O₃'s and HfO₂'s on silicon 0.9 to 2.3 eV too high. Nine of the alloy channels weren't compared, SiGe among them. The channel's gap, which the barrier for electrons subtracts, is unchecked, as are the density, the permittivity and the bonds.", "properties": {}}, "caveats": ["The potential feels no long-range field, and it sets where the ions near the interface end up, and so the interface's dipole. Melting eight pairs again in r²SCAN moved their mean barriers by up to 0.7 eV, and the standard errors leave that out.", "A stack has a gap if r²SCAN gives it over 0.3 eV at its one k-point. The others are averaged in, and the mean is unsound if they are the majority.", "By our own rule, a cell is partly crystallised if its cations' strongest Bragg peak is over half a perfect crystal's. Glassy ones have 0.15 to 0.4 of it, and some lie between.", "The hybrid's gaps of these glasses can miss those of real films by about 2 eV either way. Silica's is 9.9 eV against a measured 8.9 (Afanas'ev and Stesmans, 2000)."], "this_stack": {"electron_barrier_ev": 1.204, "hole_barrier_ev": 4.88, "r2scan_gap_at_one_k_point_ev": 0.615}, "mean_of_all_stacks": {"electron_barrier_ev": 1.44, "hole_barrier_ev": 4.638, "percent_with_a_gap": 80.0}, "partly_crystallised": false, "strongest_bragg_peak_of_the_cations": 0.292, "mean_atom_of_the_channel_faces": {"bonds_to_insulator_anions": 2.188, "bonds_to_insulator_cations": 0.0, "bonds_along_the_face": 0.0, "share_with_under_four_bonds": 0.0}, "largest_force_left_ev_angstrom": 0.11, "quench_ps": 13.8, "structure_from_learned_potential": {"lattice_angstrom": [[11.361, 0.0, 0.0], [0.0, 11.361, 0.0], [0.0, 0.0, 36.192]], "sites_fractional": [["Ge", 0.9729, 0.9857, 0.3901], ["Ge", 0.2847, 0.2825, 0.3893], ["Ge", 0.0218, 0.5248, 0.3965], ["Ge", 0.2303, 0.737, 0.3922], ["Ge", 0.5247, 0.0367, 0.3897], ["Ge", 0.7317, 0.2389, 0.3882], ["Ge", 0.4875, 0.4933, 0.3941], ["Ge", 0.7781, 0.77, 0.3878], ["Ge", 0.127, 0.3832, 0.3554], ["Ge", 0.3846, 0.1378, 0.3502], ["Ge", 0.125, 0.8809, 0.3539], ["Ge", 0.3741, 0.6287, 0.3546], ["Ge", 0.6235, 0.3838, 0.3528], ["Ge", 0.8709, 0.1271, 0.3511], ["Ge", 0.6257, 0.8797, 0.3543], ["Ge", 0.8873, 0.6271, 0.3522], ["Ge", 0.0035, 0.254, 0.3156], ["Ge", 0.2536, 0.0047, 0.3152], ["Ge", 0.0062, 0.7545, 0.3133], ["Ge", 0.2513, 0.5029, 0.3145], ["Ge", 0.5063, 0.2591, 0.3119], ["Ge", 0.7489, 0.9997, 0.3132], ["Ge", 0.5005, 0.7523, 0.3156], ["Ge", 0.7546, 0.5041, 0.3149], ["Ge", 0.125, 0.125, 0.2747], ["Ge", 0.375, 0.375, 0.2747], ["Ge", 0.125, 0.625, 0.2747], ["Ge", 0.375, 0.875, 0.2747], ["Ge", 0.625, 0.125, 0.2747], ["Ge", 0.875, 0.375, 0.2747], ["Ge", 0.625, 0.625, 0.2747], ["Ge", 0.875, 0.875, 0.2747], ["Ge", 0.0, 0.0, 0.2354], ["Ge", 0.25, 0.25, 0.2354], ["Ge", 0.0, 0.5, 0.2354], ["Ge", 0.25, 0.75, 0.2354], ["Ge", 0.5, 0.0, 0.2354], ["Ge", 0.75, 0.25, 0.2354], ["Ge", 0.5, 0.5, 0.2354], ["Ge", 0.75, 0.75, 0.2354], ["Ge", 0.125, 0.375, 0.1962], ["Ge", 0.375, 0.125, 0.1962], ["Ge", 0.125, 0.875, 0.1962], ["Ge", 0.375, 0.625, 0.1962], ["Ge", 0.625, 0.375, 0.1962], ["Ge", 0.875, 0.125, 0.1962], ["Ge", 0.625, 0.875, 0.1962], ["Ge", 0.875, 0.625, 0.1962], ["Ge", 0.0, 0.25, 0.157], ["Ge", 0.25, 0.0, 0.157], ["Ge", 0.0, 0.75, 0.157], ["Ge", 0.25, 0.5, 0.157], ["Ge", 0.5, 0.25, 0.157], ["Ge", 0.75, 0.0, 0.157], ["Ge", 0.5, 0.75, 0.157], ["Ge", 0.75, 0.5, 0.157], ["Ge", 0.125, 0.125, 0.1177], ["Ge", 0.375, 0.375, 0.1177], ["Ge", 0.125, 0.625, 0.1177], ["Ge", 0.375, 0.875, 0.1177], ["Ge", 0.625, 0.125, 0.1177], ["Ge", 0.875, 0.375, 0.1177], ["Ge", 0.625, 0.625, 0.1177], ["Ge", 0.875, 0.875, 0.1177], ["Ge", 0.9989, 0.9997, 0.0767], ["Ge", 0.2522, 0.2468, 0.0787], ["Ge", 0.9996, 0.5058, 0.078], ["Ge", 0.2571, 0.7373, 0.0765], ["Ge", 0.5003, 0.9964, 0.079], ["Ge", 0.7516, 0.2526, 0.0792], ["Ge", 0.4995, 0.5044, 0.0769], ["Ge", 0.7452, 0.7515, 0.0759], ["Ge", 0.1481, 0.3937, 0.0424], ["Ge", 0.3743, 0.1154, 0.0399], ["Ge", 0.122, 0.8624, 0.0405], ["Ge", 0.4005, 0.6366, 0.0306], ["Ge", 0.6408, 0.3867, 0.0394], ["Ge", 0.8765, 0.137, 0.0383], ["Ge", 0.6012, 0.8643, 0.0356], ["Ge", 0.8598, 0.614, 0.0369], ["Ge", 0.016, 0.2773, 0.006], ["Ge", 0.2734, 0.9569, 0.0041], ["Ge", 0.9959, 0.7354, 0.9992], ["Ge", 0.2991, 0.4664, 0.9933], ["Ge", 0.4992, 0.2595, 0.0077], ["Ge", 0.7122, 0.0317, 0.0059], ["Ge", 0.5012, 0.7906, 0.9729], ["Ge", 0.7954, 0.45, 0.9858], ["O", 0.8639, 0.9407, 0.9013], ["Nb", 0.0595, 0.5054, 0.9399], ["Si", 0.7188, 0.6497, 0.9324], ["O", 0.6548, 0.7327, 0.9628], ["Nb", 0.1449, 0.1119, 0.4612], ["Si", 0.8547, 0.029, 0.936], ["Nb", 0.4382, 0.384, 0.731], ["O", 0.697, 0.0908, 0.5495], ["O", 0.7279, 0.0946, 0.8579], ["O", 0.3884, 0.4475, 0.6207], ["O", 0.4018, 0.3501, 0.9811], ["O", 0.8572, 0.1538, 0.8022], ["O", 0.8663, 0.4152, 0.6728], ["O", 0.6239, 0.7152, 0.4866], ["O", 0.9455, 0.4062, 0.5114], ["O", 0.6259, 0.4309, 0.6238], ["Nb", 0.5809, 0.9988, 0.5757], ["O", 0.1981, 0.6855, 0.705], ["Si", 0.8727, 0.7895, 0.8067], ["O", 0.8804, 0.4509, 0.5883], ["O", 0.4943, 0.9193, 0.9426], ["Si", 0.2449, 0.9586, 0.7843], ["Nb", 0.0635, 0.7538, 0.7338], ["Si", 0.3779, 0.1783, 0.6097], ["O", 0.0885, 0.476, 0.7071], ["O", 0.0541, 0.3656, 0.9012], ["Nb", 0.8509, 0.3922, 0.4685], ["Nb", 0.2103, 0.1968, 0.6766], ["Si", 0.2078, 0.8663, 0.8643], ["O", 0.4309, 0.6829, 0.9423], ["O", 0.6374, 0.9582, 0.6169], ["O", 0.0992, 0.2042, 0.4957], ["O", 0.7888, 0.1547, 0.9282], ["O", 0.0542, 0.901, 0.7108], ["O", 0.9564, 0.659, 0.7122], ["O", 0.2279, 0.2076, 0.4279], ["Nb", 0.2737, 0.3696, 0.8192], ["O", 0.5023, 0.3991, 0.6836], ["O", 0.8736, 0.8776, 0.4072], ["O", 0.9056, 0.0342, 0.7448], ["O", 0.4912, 0.2418, 0.6294], ["O", 0.612, 0.1613, 0.9776], ["Nb", 0.0957, 0.2391, 0.8734], ["O", 0.9522, 0.524, 0.8203], ["O", 0.089, 0.8785, 0.8878], ["O", 0.2556, 0.9889, 0.4731], ["O", 0.5402, 0.5594, 0.4355], ["O", 0.4607, 0.7412, 0.735], ["O", 0.2196, 0.9524, 0.8284], ["Si", 0.8461, 0.1651, 0.8474], ["O", 0.2143, 0.999, 0.961], ["O", 0.2541, 0.2411, 0.8509], ["O", 0.0402, 0.6205, 0.905], ["O", 0.5004, 0.0341, 0.7131], ["Si", 0.0419, 0.028, 0.7321], ["Nb", 0.0915, 0.63, 0.8237], ["O", 0.5319, 0.7856, 0.8851], ["O", 0.576, 0.8647, 0.5427], ["O", 0.9287, 0.3734, 0.7549], ["O", 0.7332, 0.5086, 0.4734], ["O", 0.6322, 0.1343, 0.4092], ["O", 0.7759, 0.9645, 0.967], ["O", 0.6786, 0.0452, 0.7679], ["Si", 0.5811, 0.8477, 0.4982], ["Nb", 0.3325, 0.681, 0.7498], ["Si", 0.2031, 0.5436, 0.6907], ["O", 0.7863, 0.6302, 0.6355], ["Si", 0.6752, 0.2315, 0.9415], ["O", 0.5793, 0.6028, 0.8201], ["O", 0.1651, 0.3137, 0.6457], ["O", 0.2121, 0.5229, 0.6476], ["O", 0.1963, 0.7374, 0.8444], ["Nb", 0.5706, 0.1425, 0.8639], ["O", 0.4334, 0.0815, 0.5815], ["O", 0.5355, 0.4966, 0.7543], ["O", 0.2963, 0.8015, 0.4312], ["O", 0.7911, 0.2373, 0.4844], ["O", 0.5822, 0.2405, 0.9072], ["O", 0.7709, 0.5439, 0.7328], ["O", 0.3149, 0.2691, 0.7054], ["O", 0.9496, 0.7452, 0.8428], ["O", 0.3714, 0.0202, 0.7785], ["O", 0.1281, 0.6287, 0.7742], ["O", 0.5172, 0.2504, 0.7471], ["O", 0.1247, 0.212, 0.9769], ["O", 0.7431, 0.4288, 0.7973], ["O", 0.7121, 0.3601, 0.9539], ["O", 0.8074, 0.3271, 0.4197], ["Nb", 0.7682, 0.0786, 0.502], ["O", 0.0787, 0.1266, 0.7019], ["Nb", 0.6804, 0.5597, 0.7785], ["O", 0.4853, 0.0093, 0.8745], ["O", 0.9792, 0.7982, 0.7764], ["O", 0.4106, 0.6001, 0.8727], ["Si", 0.4965, 0.6578, 0.9033], ["O", 0.7363, 0.6803, 0.4249], ["O", 0.4235, 0.4261, 0.8302], ["O", 0.2931, 0.2768, 0.5925], ["O", 0.6641, 0.9541, 0.4816], ["O", 0.9695, 0.4726, 0.4393], ["O", 0.836, 0.3067, 0.8514], ["O", 0.7752, 0.6973, 0.7922], ["Nb", 0.9121, 0.3748, 0.8081], ["O", 0.239, 0.8289, 0.7626], ["Si", 0.6554, 0.6175, 0.4557], ["O", 0.1511, 0.4429, 0.583], ["O", 0.3203, 0.5238, 0.7184], ["Si", 0.8147, 0.0359, 0.7794], ["O", 0.1609, 0.1382, 0.909], ["O", 0.5205, 0.1895, 0.8207], ["O", 0.968, 0.7966, 0.954], ["O", 0.2998, 0.3517, 0.7704], ["Si", 0.121, 0.0982, 0.95], ["O", 0.3, 0.1097, 0.6426], ["O", 0.1823, 0.4985, 0.8371], ["O", 0.8168, 0.5619, 0.9513], ["Nb", 0.9477, 0.7941, 0.9031], ["O", 0.4316, 0.9937, 0.4257], ["O", 0.447, 0.8581, 0.4834], ["O", 0.8264, 0.9242, 0.8075], ["O", 0.3633, 0.6232, 0.7983], ["O", 0.9458, 0.3872, 0.974], ["O", 0.8004, 0.715, 0.9017], ["O", 0.2167, 0.4669, 0.9493], ["Si", 0.448, 0.5687, 0.8309], ["Si", 0.4555, 0.896, 0.9004], ["Nb", 0.7848, 0.482, 0.63], ["Si", 0.5, 0.3818, 0.6384], ["O", 0.3583, 0.8312, 0.995], ["O", 0.3857, 0.3841, 0.4094], ["O", 0.3176, 0.8736, 0.8919], ["O", 0.6153, 0.5807, 0.9094], ["O", 0.0667, 0.605, 0.9815], ["O", 0.9685, 0.1285, 0.8666], ["O", 0.9966, 0.2348, 0.5722], ["O", 0.1366, 0.0329, 0.7657], ["O", 0.1282, 0.6327, 0.4101], ["O", 0.9855, 0.0556, 0.951], ["O", 0.9044, 0.0166, 0.5051], ["Nb", 0.0086, 0.3796, 0.5619], ["Si", 0.3572, 0.9098, 0.4535], ["Nb", 0.5155, 0.0845, 0.757], ["O", 0.0615, 0.3058, 0.8209], ["Si", 0.2461, 0.4057, 0.6163], ["Nb", 0.9194, 0.4844, 0.716], ["O", 0.0182, 0.0568, 0.431]]}, "structure_after_r2scan": {"lattice_angstrom": [[11.361, 0.0, 0.0], [0.0, 11.361, 0.0], [0.0, 0.0, 36.192]], "sites_fractional": [["Ge", 0.9711, 0.9811, 0.391], ["Ge", 0.2835, 0.2791, 0.3901], ["Ge", 0.0219, 0.5216, 0.3956], ["Ge", 0.2285, 0.7297, 0.3919], ["Ge", 0.5235, 0.0301, 0.39], ["Ge", 0.7266, 0.2303, 0.3871], ["Ge", 0.4845, 0.4882, 0.3932], ["Ge", 0.7773, 0.7671, 0.3888], ["Ge", 0.1266, 0.3786, 0.3558], ["Ge", 0.3828, 0.1336, 0.3513], ["Ge", 0.1239, 0.8772, 0.355], ["Ge", 0.3724, 0.6246, 0.3541], ["Ge", 0.6217, 0.3793, 0.3527], ["Ge", 0.8711, 0.1222, 0.3514], ["Ge", 0.6246, 0.8748, 0.3549], ["Ge", 0.8849, 0.6249, 0.3528], ["Ge", 0.002, 0.2515, 0.3151], ["Ge", 0.2514, 0.0021, 0.3151], ["Ge", 0.0043, 0.7525, 0.3133], ["Ge", 0.2491, 0.4996, 0.314], ["Ge", 0.5029, 0.2558, 0.3118], ["Ge", 0.7471, 0.9966, 0.3131], ["Ge", 0.4989, 0.7499, 0.3149], ["Ge", 0.7528, 0.502, 0.3145], ["Ge", 0.125, 0.125, 0.2747], ["Ge", 0.375, 0.375, 0.2747], ["Ge", 0.125, 0.625, 0.2747], ["Ge", 0.375, 0.875, 0.2747], ["Ge", 0.625, 0.125, 0.2747], ["Ge", 0.875, 0.375, 0.2747], ["Ge", 0.625, 0.625, 0.2747], ["Ge", 0.875, 0.875, 0.2747], ["Ge", 0.0, 0.0, 0.2354], ["Ge", 0.25, 0.25, 0.2354], ["Ge", 0.0, 0.5, 0.2354], ["Ge", 0.25, 0.75, 0.2354], ["Ge", 0.5, 0.0, 0.2354], ["Ge", 0.75, 0.25, 0.2354], ["Ge", 0.5, 0.5, 0.2354], ["Ge", 0.75, 0.75, 0.2354], ["Ge", 0.125, 0.375, 0.1962], ["Ge", 0.375, 0.125, 0.1962], ["Ge", 0.125, 0.875, 0.1962], ["Ge", 0.375, 0.625, 0.1962], ["Ge", 0.625, 0.375, 0.1962], ["Ge", 0.875, 0.125, 0.1962], ["Ge", 0.625, 0.875, 0.1962], ["Ge", 0.875, 0.625, 0.1962], ["Ge", 0.0, 0.25, 0.157], ["Ge", 0.25, 0.0, 0.157], ["Ge", 0.0, 0.75, 0.157], ["Ge", 0.25, 0.5, 0.157], ["Ge", 0.5, 0.25, 0.157], ["Ge", 0.75, 0.0, 0.157], ["Ge", 0.5, 0.75, 0.157], ["Ge", 0.75, 0.5, 0.157], ["Ge", 0.125, 0.125, 0.1177], ["Ge", 0.375, 0.375, 0.1177], ["Ge", 0.125, 0.625, 0.1177], ["Ge", 0.375, 0.875, 0.1177], ["Ge", 0.625, 0.125, 0.1177], ["Ge", 0.875, 0.375, 0.1177], ["Ge", 0.625, 0.625, 0.1177], ["Ge", 0.875, 0.875, 0.1177], ["Ge", 0.9964, 0.0009, 0.0772], ["Ge", 0.2505, 0.2476, 0.0793], ["Ge", 0.9989, 0.5075, 0.0786], ["Ge", 0.2563, 0.737, 0.0763], ["Ge", 0.4991, 0.996, 0.0792], ["Ge", 0.7518, 0.2518, 0.0798], ["Ge", 0.5002, 0.5031, 0.0769], ["Ge", 0.7423, 0.7523, 0.076], ["Ge", 0.1433, 0.3918, 0.0428], ["Ge", 0.3694, 0.1138, 0.0405], ["Ge", 0.1169, 0.8623, 0.041], ["Ge", 0.4003, 0.6341, 0.0309], ["Ge", 0.6371, 0.3803, 0.0399], ["Ge", 0.8725, 0.1362, 0.0377], ["Ge", 0.5952, 0.862, 0.0349], ["Ge", 0.8565, 0.6124, 0.0373], ["Ge", 0.0102, 0.2773, 0.0071], ["Ge", 0.2657, 0.9595, 0.0052], ["Ge", 0.9922, 0.7336, 0.0013], ["Ge", 0.2966, 0.4622, 0.9961], ["Ge", 0.4954, 0.2543, 0.0092], ["Ge", 0.7064, 0.0292, 0.0073], ["Ge", 0.4867, 0.7877, 0.9734], ["Ge", 0.7841, 0.4506, 0.9884], ["O", 0.8584, 0.9337, 0.9029], ["Nb", 0.0575, 0.5012, 0.9434], ["Si", 0.7038, 0.6475, 0.9332], ["O", 0.6387, 0.7321, 0.963], ["Nb", 0.1457, 0.1053, 0.4611], ["Si", 0.8483, 0.023, 0.9372], ["Nb", 0.4258, 0.3742, 0.7277], ["O", 0.6803, 0.0868, 0.5484], ["O", 0.7227, 0.0904, 0.8577], ["O", 0.3804, 0.4381, 0.6174], ["O", 0.3982, 0.3466, 0.9831], ["O", 0.8509, 0.1461, 0.8011], ["O", 0.8538, 0.407, 0.6688], ["O", 0.618, 0.7033, 0.4874], ["O", 0.9441, 0.3972, 0.5098], ["O", 0.6178, 0.4166, 0.6205], ["Nb", 0.5697, 0.9893, 0.5737], ["O", 0.1878, 0.6808, 0.7003], ["Si", 0.8608, 0.7761, 0.8061], ["O", 0.8764, 0.4689, 0.5856], ["O", 0.4785, 0.9156, 0.9421], ["Si", 0.237, 0.9536, 0.7826], ["Nb", 0.056, 0.7365, 0.7306], ["Si", 0.3663, 0.1673, 0.6064], ["O", 0.0779, 0.4719, 0.7046], ["O", 0.0514, 0.3622, 0.9018], ["Nb", 0.8466, 0.3842, 0.4664], ["Nb", 0.1978, 0.1895, 0.6727], ["Si", 0.1952, 0.86, 0.8623], ["O", 0.4158, 0.6819, 0.9415], ["O", 0.6225, 0.9553, 0.6163], ["O", 0.1025, 0.1841, 0.4991], ["O", 0.7818, 0.1481, 0.9291], ["O", 0.0422, 0.8897, 0.7128], ["O", 0.9418, 0.651, 0.7095], ["O", 0.2256, 0.2105, 0.43], ["Nb", 0.2496, 0.365, 0.8152], ["O", 0.4921, 0.3896, 0.6805], ["O", 0.8708, 0.8754, 0.4088], ["O", 0.8985, 0.0328, 0.7431], ["O", 0.4781, 0.2307, 0.6273], ["O", 0.6042, 0.1593, 0.978], ["Nb", 0.0887, 0.2367, 0.8737], ["O", 0.9436, 0.5202, 0.8128], ["O", 0.0789, 0.8687, 0.8871], ["O", 0.2518, 0.9777, 0.4711], ["O", 0.5406, 0.5555, 0.434], ["O", 0.4589, 0.7328, 0.7354], ["O", 0.2047, 0.9465, 0.8264], ["Si", 0.8394, 0.1614, 0.8461], ["O", 0.2093, 0.0016, 0.9617], ["O", 0.2429, 0.2422, 0.8501], ["O", 0.0272, 0.6161, 0.9092], ["O", 0.4909, 0.0217, 0.7137], ["Si", 0.0345, 0.022, 0.7304], ["Nb", 0.0755, 0.6361, 0.8168], ["O", 0.5204, 0.7819, 0.8846], ["O", 0.5716, 0.8501, 0.5437], ["O", 0.9176, 0.3615, 0.751], ["O", 0.7302, 0.5008, 0.4732], ["O", 0.63, 0.1278, 0.4101], ["O", 0.7701, 0.9599, 0.9687], ["O", 0.6712, 0.0379, 0.7677], ["Si", 0.576, 0.8357, 0.4987], ["Nb", 0.3268, 0.6761, 0.7485], ["Si", 0.1947, 0.5369, 0.688], ["O", 0.7638, 0.6224, 0.6379], ["Si", 0.67, 0.2277, 0.9422], ["O", 0.568, 0.5844, 0.8193], ["O", 0.1529, 0.3069, 0.6423], ["O", 0.207, 0.5126, 0.6455], ["O", 0.1817, 0.7317, 0.8416], ["Nb", 0.5656, 0.1401, 0.8638], ["O", 0.4194, 0.0699, 0.5786], ["O", 0.5235, 0.4866, 0.7519], ["O", 0.3019, 0.7889, 0.4306], ["O", 0.7879, 0.2307, 0.4848], ["O", 0.5792, 0.2374, 0.9071], ["O", 0.7627, 0.5328, 0.7313], ["O", 0.3029, 0.2641, 0.7016], ["O", 0.9332, 0.7341, 0.8434], ["O", 0.3637, 0.0173, 0.779], ["O", 0.1332, 0.6218, 0.7677], ["O", 0.5044, 0.2418, 0.745], ["O", 0.1153, 0.2127, 0.9767], ["O", 0.7324, 0.4206, 0.7947], ["O", 0.7098, 0.3539, 0.9556], ["O", 0.7985, 0.3193, 0.4196], ["Nb", 0.7585, 0.0726, 0.5017], ["O", 0.0699, 0.1167, 0.6992], ["Nb", 0.666, 0.5505, 0.7766], ["O", 0.4804, 0.0069, 0.8746], ["O", 0.9785, 0.7599, 0.7795], ["O", 0.3993, 0.5963, 0.8717], ["Si", 0.4829, 0.6548, 0.9029], ["O", 0.739, 0.6791, 0.4269], ["O", 0.3982, 0.4217, 0.8288], ["O", 0.2832, 0.2683, 0.5898], ["O", 0.6589, 0.9422, 0.4828], ["O", 0.9649, 0.4649, 0.4378], ["O", 0.8301, 0.3036, 0.8485], ["O", 0.7587, 0.6904, 0.7914], ["Nb", 0.9038, 0.3683, 0.8042], ["O", 0.2362, 0.825, 0.7608], ["Si", 0.6542, 0.6108, 0.4552], ["O", 0.1459, 0.4407, 0.5801], ["O", 0.3107, 0.5197, 0.7163], ["Si", 0.8084, 0.0294, 0.7776], ["O", 0.1502, 0.135, 0.909], ["O", 0.5176, 0.1883, 0.8205], ["O", 0.961, 0.7914, 0.9555], ["O", 0.2901, 0.3453, 0.7671], ["Si", 0.1127, 0.0971, 0.9506], ["O", 0.2878, 0.1012, 0.6398], ["O", 0.1659, 0.5017, 0.8302], ["O", 0.798, 0.5621, 0.9539], ["Nb", 0.9394, 0.7839, 0.9047], ["O", 0.4344, 0.9855, 0.427], ["O", 0.4413, 0.8494, 0.4848], ["O", 0.8276, 0.914, 0.8038], ["O", 0.3564, 0.624, 0.7971], ["O", 0.9391, 0.3908, 0.9762], ["O", 0.7887, 0.7118, 0.9032], ["O", 0.2152, 0.4657, 0.9515], ["Si", 0.4337, 0.5605, 0.83], ["Si", 0.4444, 0.8928, 0.8996], ["Nb", 0.7733, 0.4781, 0.6262], ["Si", 0.4909, 0.3709, 0.6351], ["O", 0.3494, 0.833, 0.9966], ["O", 0.3841, 0.3809, 0.4102], ["O", 0.3075, 0.871, 0.8887], ["O", 0.6015, 0.5781, 0.91], ["O", 0.0646, 0.6029, 0.9839], ["O", 0.9608, 0.1267, 0.8659], ["O", 0.9769, 0.2433, 0.5753], ["O", 0.1299, 0.0293, 0.7638], ["O", 0.1264, 0.628, 0.4112], ["O", 0.9788, 0.0508, 0.9523], ["O", 0.8919, 0.0101, 0.5093], ["Nb", 0.9989, 0.3828, 0.5599], ["Si", 0.3567, 0.8994, 0.4529], ["Nb", 0.508, 0.0777, 0.7567], ["O", 0.0539, 0.3053, 0.819], ["Si", 0.2379, 0.3971, 0.6126], ["Nb", 0.9062, 0.4742, 0.7123], ["O", 0.0145, 0.0536, 0.4322]]}, "definitions": "The barrier for holes is the channel's valence edge less the insulator's, and that for electrons is the insulator's conduction edge less the channel's. By our own rule, the glass's valence edge passes over one filled level for every 20 anions, which in oxides usually puts it 0.2 to 0.7 eV under the highest, and with nitrogen can put it further. Its conduction edge passes over up to as many empty levels that are spread over fewer than ten atoms.", "run_times": ["r²SCAN and HSE06 on the channel's crystal in our DFT code (8 atoms): 44 s on 16 vCPUs (Intel Xeon).", "melt, quench and vibrations of the glass with PET-MAD, 6 runs (104 atoms): 958 to 1,610 s each on 4 vCPUs (AMD EPYC, Intel Xeon).", "r²SCAN relaxation of the glass in our DFT code, 6 runs (104 atoms): 196 to 941 s each on 16 vCPUs (AMD EPYC, Intel Xeon).", "levels of the glass in our DFT code, once with HSE06 and twice with dielectric-dependent PBE0, 6 runs (104 atoms): 243 to 630 s each on 16 vCPUs (AMD EPYC, Intel Xeon).", "melt and quench of the insulator on the channel with PET-MAD, 10 runs (234 atoms): 510 to 1,268 s each on 16 vCPUs (AMD EPYC, Intel Xeon).", "r²SCAN relaxation of the stack in our DFT code, 10 runs (234 atoms): 346 to 1,072 s each on 16 vCPUs (AMD EPYC, Intel Xeon)."]}